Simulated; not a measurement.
{"formula": "LaYIr2Ge4", "space_group": "Immm", "property": "Mössbauer parameters", "of": {"nucleus": "193Ir"}, "method": {"name": "r²SCAN", "program": "dft", "known_error": "These runs use's own PAW data, which differ from the ground state's."}, "notes": ["Spin–orbit coupling is left out, which can move the gradients at and beside Ir. In our tests it moved some heavy elements' by next to nothing, and Bi's in Bi₂Se₃ by over half."], "structure": {"cell": {"a": 4.364, "b": 8.896, "c": 16.213}, "sites": [["La", "4g", 0, 0.2406, 0], ["Y", "4i", 0, 0, 0.2071], ["Ir", "8l", 0, 0.2471, 0.3514], ["Ge", "4i", 0, 0, 0.4213], ["Ge", "4j", 0.5, 0, 0.0795], ["Ge", "8l", 0, 0.3464, 0.201]], "relaxed_in": "r²SCAN", "starting_structure": "a guess, made by putting other elements into another crystal's structure, and relaxing or resizing it with learned potentials"}, "values": {"sites": {"Ir": {"isomer_shift_mm_per_s": 0.17, "quadrupole_splitting_mm_per_s": -2.73, "Vzz_1e21_V_per_m2": -16.3, "asymmetry": 0.72, "Vzz_axis": "at 40° to its shortest bond (to Ge)"}}}, "ground_state": {"method": "r²SCAN", "program": "dft", "energy_above_hull_meV_per_atom": 0, "magnetic_order": "none"}, "notes_on_the_results": {"notes": ["The parameters are for atoms at rest. Velocities are for the γ ray of 73 keV. The splitting has the sign of eQVzz, for the ground level's tabulated quadrupole moment Q of +751 mb (Stone, IAEA, INDC(NDS)-0833, 2021).", "By Löwdin's projections in the DFT code, Ir's d orbitals hold 8.08 electrons, and dxy + dx²−y² − (dxz + dyz)/2 − dz² is −0.02, with z along the axis of Vzz. These counts move charge from anions to cations, so they compare only between sites with like neighbours, and to about 0.03 electron. A positive imbalance makes Vzz more positive, but uneven p orbitals, which aren't counted, often outweigh it.", "The isomer shift is against Ir metal, from the density at the nucleus by a straight line that is fitted to the measured shifts of 7 sites. So few sites make the known error itself unsure, and five of them are complex ions, which we calculated in salts of our own choice."]}, "run_times": {"this_property": ["r²SCAN single point with electric field gradients (16 atoms, 648 k-points): 4.0 min on 4 vCPUs (Intel Xeon).", "r²SCAN single point with electric field gradients on a coarser k-mesh as a check (16 atoms, 288 k-points): 87 s on 4 vCPUs (Intel Xeon).", "r²SCAN single point (16 atoms, 288 k-points): 22 s on 16 vCPUs (AMD EPYC).", "Together these used 27 vCPU-minutes."]}}